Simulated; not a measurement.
{"material": "amorphous Ga₂₁Te₇₉", "family": "selector and phase-change alloys", "design": {"base": "Te", "second": "Ga", "second_percent": 21, "third": null, "third_percent": 0, "fourth": null, "fourth_percent": 0}, "nominal_atomic_percent": {"Ga": 21.0, "Te": 79.0}, "method": "One cell of this glass. A learned potential (a NEP) made a melt of about 100 atoms at 1400 K. The DFT code then cooled it on r²SCAN+rVV10's own forces, from 1200 to 300 K at 14 K/ps under 0.3 GPa, at Γ, with large-core PAW datasets, a cutoff of 300 eV, a smearing of 0.15 eV, steps of 12 fs and a loose convergence of the electrons. It then relaxed the atoms and the volume at 0 K, with its usual datasets. One cell's values scatter about the glass's. The load was chosen to bring six trial glasses near their measured densities when a learned potential cooled them. So fast a quench leaves more disorder than a real glass has, and the composition may really crystallise or unmix. The DFT code calculated the cells in r²SCAN+rVV10 at Γ, without spin. A cell counts as relaxed if no force is over 0.15 eV/Å. A learned potential proposes how the ions follow a strain or a field, and directions in which it slides are pinned. That can leave one cell's modulus a fifth too high. The moduli are Voigt's averages, an upper bound. Neighbours are counted within 0.4 Å of the sum of their covalent radii but not across four-membered rings, and their means are over the atoms. The mean bond length averages each kind of bond's median. The formation energy is from the elements' crystals, in the same build and at the same cutoff but on their own k-meshes, with no correction. The electrons' responses are plain r²SCAN's. ε∞ and the Born charges are by perturbation theory, on a shifted 2×2×2 mesh. The spectrum is the DFT code's, of independent electrons on a 2×2×2 mesh, with the empty bands raised by HSE06's shift. Tauc's line is fitted where α is 100,000 to 400,000 per cm. The index is at 1550 nm, from that spectrum alone. The index leaves out the defects' absorption, below the Tauc gap or under 0.25 eV in r²SCAN. From that cut up to the foot of the range of Tauc's fit, or to 0.2 eV above the cut if that is higher, ε₂ is capped by a curve of Tauc's form, (1 − cut/E)², which is scaled to meet the spectrum there, so that ε₂ falls to zero with no step. That shape is a choice. The cut, and the share of ε₂ that the cap keeps, are the whole glass's. A nearly gapless cell's index can be a fifth from the others'.", "check_against_measurements": "None of these values has been checked against measurements.", "atoms_in_the_cell": {"Ga": 22, "Te": 82}, "density_g_per_cm3": 5.417, "youngs_modulus_gpa": null, "mean_coordination": 2.865, "mean_bond_length_angstrom": 2.738, "formation_energy_ev_per_atom": -0.095, "static_dielectric_constant": 25.334, "refractive_index": 3.853, "tauc_gap_ev": 0.863, "bulk_modulus_gpa": null, "shear_modulus_gpa": null, "electronic_dielectric_constant": 13.476, "hse06_gap_between_levels_at_gamma_ev": 1.025, "failures": [], "structure_relaxed_by_dft": {"cubic_cell_side_angstrom": 15.435, "positions_angstrom": {"Ga": [[10.301, 7.208, 3.564], [2.524, 8.649, 0.931], [9.809, 0.841, 3.979], [4.64, 2.342, 6.952], [1.967, 1.998, 11.911], [4.78, 4.273, 3.519], [0.284, 11.293, 3.047], [0.508, 14.448, 10.65], [6.045, 7.424, 5.236], [1.364, 14.819, 4.171], [5.443, 7.869, 9.049], [7.8, 11.05, 11.286], [2.488, 5.259, 9.099], [14.353, 3.035, 9.984], [6.53, 5.666, 8.926], [0.923, 1.738, 4.447], [3.39, 14.555, 13.662], [7.634, 3.837, 12.279], [7.241, 7.494, 12.31], [9.172, 1.931, 15.267], [13.953, 11.008, 10.879], [8.166, 5.315, 0.948]], "Te": [[7.582, 5.624, 6.418], [8.114, 13.098, 1.478], [14.008, 3.803, 7.476], [9.784, 4.748, 2.881], [2.812, 7.785, 9.443], [9.62, 0.244, 13.376], [4.627, 13.757, 11.501], [1.113, 4.972, 6.796], [12.597, 9.658, 9.13], [14.131, 6.275, 14.388], [7.233, 0.428, 3.54], [2.427, 10.825, 4.53], [5.763, 9.435, 11.152], [5.651, 5.486, 12.667], [10.7, 14.079, 5.161], [4.228, 9.756, 2.616], [13.569, 11.309, 4.596], [5.433, 11.092, 15.27], [12.308, 3.612, 11.537], [11.333, 7.453, 6.013], [11.98, 12.677, 1.188], [12.258, 15.148, 15.398], [10.284, 13.685, 9.992], [9.84, 1.028, 9.359], [12.178, 12.599, 8.35], [13.344, 14.118, 3.807], [11.574, 7.348, 15.076], [6.768, 12.702, 13.178], [2.909, 2.562, 2.817], [9.067, 12.12, 3.856], [11.087, 1.655, 1.676], [3.806, 6.462, 4.432], [6.734, 7.481, 1.177], [8.345, 8.79, 14.337], [8.837, 9.14, 6.591], [1.32, 2.216, 0.086], [3.902, 13.331, 0.512], [2.683, 0.295, 10.05], [3.448, 13.577, 7.334], [7.31, 1.227, 12.087], [8.672, 4.492, 9.918], [12.607, 6.313, 11.976], [3.744, 1.76, 13.843], [0.062, 9.32, 1.385], [5.929, 9.449, 6.942], [5.831, 4.055, 0.998], [3.938, 15.295, 3.696], [3.663, 9.229, 14.073], [9.318, 7.295, 10.681], [2.392, 6.05, 0.473], [0.305, 7.993, 7.081], [4.839, 12.812, 5.025], [6.736, 1.401, 0.755], [9.95, 9.864, 12.119], [15.39, 9.421, 12.646], [4.665, 3.778, 9.196], [9.839, 11.813, 15.118], [7.938, 8.593, 3.72], [7.23, 14.372, 6.128], [7.923, 12.467, 9.124], [14.074, 2.957, 4.215], [2.126, 11.146, 11.962], [14.157, 7.255, 9.456], [0.954, 13.182, 6.225], [6.053, 0.439, 8.09], [6.521, 3.261, 5.26], [9.419, 4.354, 14.233], [15.176, 1.269, 13.317], [0.342, 13.711, 2.033], [11.742, 8.72, 1.991], [0.997, 4.32, 11.12], [0.662, 12.028, 9.652], [13.881, 8.098, 4.903], [0.04, 5.947, 1.949], [10.391, 2.791, 5.613], [1.999, 2.134, 6.86], [13.96, 10.985, 14.533], [14.311, 3.441, 1.465], [12.762, 12.639, 12.511], [13.831, 0.437, 10.24], [0.749, 14.032, 13.314], [11.861, 1.338, 7.473]]}}, "notes_on_the_results": {"why_null": "Values of youngs_modulus_gpa, bulk_modulus_gpa and shear_modulus_gpa that aren't known to be sound are left out."}, "run_times": ["melt and quench on a learned NEP in LAMMPS, and an anneal on PET-MAD-S 1.6, of which only 4 hot melts are used here, 6 runs (97 to 104 atoms): 802 to 1,197 s each on 4 vCPUs (AMD EPYC).", "r²SCAN+rVV10 dynamics in the DFT code, for one of a quench's four stages, 16 runs (97 to 104 atoms): 160 to 202 s each on one H100.", "r²SCAN+rVV10 relaxation, 4 runs (97 to 104 atoms): 118 to 466 s each on 8 vCPUs (AMD EPYC, Intel Xeon).", "r²SCAN optical spectrum and HSE06 levels in the DFT code, 4 runs (97 to 104 atoms): 131 to 295 s each on 16 vCPUs (AMD EPYC, Intel Xeon).", "r²SCAN+rVV10 elastic constants in the DFT code, with the ions' moves proposed by the learned potential PET-MAD-S 1.6, 4 runs (97 to 104 atoms): 211 to 283 s each on 16 vCPUs (AMD EPYC, Intel Xeon).", "r²SCAN response to a field in the DFT code, 3 runs (97 to 104 atoms): 24 to 29 s each on one H100.", "r²SCAN+rVV10 force constants in the DFT code, along moves proposed by the learned potential PET-MAD-S 1.6, 3 runs (97 to 104 atoms): 123 to 371 s each on 16 vCPUs (AMD EPYC, Intel Xeon)."]}